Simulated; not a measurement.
{"formula": "C14H9Cl3N2", "space_group": "P-1", "property": "electric field gradients and quadrupole couplings", "method": {"name": "r²SCAN+rVV10", "program": "dft", "known_error": "In our tests on 74 crystals, 83 quadrupole couplings of various elements lay typically 10% from the measured ones, and within 25% four times in five, though small ones can be far off."}, "notes": ["The gradients are for atoms at rest. Vzz is the tensor's principal value of largest size. A coupling is the size of eQVzz/h, for the isotope's tabulated quadrupole moment Q (Stone, IAEA, INDC(NDS)-0833, 2021). A site's number counts its element's sites in the structure's order.", "Our tests had no ²H, and no ¹⁴N in a molecule. Where water or a CH₃, NH₃ or NH₄ group turns, a measured coupling is an average, and can be far smaller.", "The remaining notes are on the crystal's structure and ground state.", "In a crystal of molecules, the gap in r²SCAN+rVV10 was typically 35 to 45% narrower than by G₀W₀ in our tests."], "caution": "Some of these results are doubtful; see the notes after them.", "structure": {"cell": {"a": 6.38, "b": 7.896, "c": 13.692, "alpha": 105.86, "beta": 93.66, "gamma": 108.61}, "sites": [["C", "2i", 0.0472, 0.2083, 0.1061], ["C", "2i", 0.0551, 0.724, 0.0723], ["C", "2i", 0.168, 0.2996, 0.9628], ["C", "2i", 0.1701, 0.3727, 0.8253], ["C", "2i", 0.1751, 0.8163, 0.9287], ["C", "2i", 0.222, 0.2657, 0.0541], ["C", "2i", 0.2298, 0.7822, 0.0197], ["C", "2i", 0.2423, 0.6861, 0.2294], ["C", "2i", 0.2482, 0.9543, 0.3827], ["C", "2i", 0.3124, 0.8406, 0.6253], ["C", "2i", 0.3572, 0.8788, 0.3063], ["C", "2i", 0.3557, 0.1298, 0.4547], ["C", "2i", 0.424, 0.7702, 0.5497], ["C", "2i", 0.4235, 0.0163, 0.6973], ["H", "2i", 0.0776, 0.8744, 0.387], ["H", "2i", 0.1414, 0.7599, 0.6278], ["H", "2i", 0.1832, 0.5809, 0.2685], ["H", "2i", 0.3035, 0.8608, 0.8837], ["H", "2i", 0.2725, 0.1874, 0.5148], ["H", "2i", 0.3583, 0.6463, 0.1805], ["H", "2i", 0.3369, 0.0726, 0.7565], ["H", "2i", 0.3925, 0.287, 0.084], ["H", "2i", 0.3999, 0.7972, 0.047], ["N", "2i", 0.0491, 0.6749, 0.1617], ["N", "2i", 0.3061, 0.3597, 0.8961], ["Cl", "2i", 0.1104, 0.1659, 0.221], ["Cl", "2i", 0.2581, 0.4525, 0.7257], ["Cl", "2i", 0.2834, 0.5546, 0.4568]], "relaxed_in": "r²SCAN+rVV10", "starting_structure": "a measured one from the Crystallography Open Database"}, "values": {"sites": {"C1": {"Vzz_1e21_V_per_m2": 3.22, "asymmetry": 0.99}, "C2": {"Vzz_1e21_V_per_m2": -2.62, "asymmetry": 0.27}, "C3": {"Vzz_1e21_V_per_m2": -2.01, "asymmetry": 0.42}, "C4": {"Vzz_1e21_V_per_m2": 2.07, "asymmetry": 0.43}, "C5": {"Vzz_1e21_V_per_m2": 2.02, "asymmetry": 0.3}, "C6": {"Vzz_1e21_V_per_m2": 2.12, "asymmetry": 0.1}, "C7": {"Vzz_1e21_V_per_m2": 2.14, "asymmetry": 0.24}, "C8": {"Vzz_1e21_V_per_m2": 3.75, "asymmetry": 0.41}, "C9": {"Vzz_1e21_V_per_m2": 2.79, "asymmetry": 0.11}, "C10": {"Vzz_1e21_V_per_m2": 2.62, "asymmetry": 0.21}, "C11": {"Vzz_1e21_V_per_m2": 2.36, "asymmetry": 0.53}, "C12": {"Vzz_1e21_V_per_m2": 2.51, "asymmetry": 0.23}, "C13": {"Vzz_1e21_V_per_m2": -3.62, "asymmetry": 0.66}, "C14": {"Vzz_1e21_V_per_m2": 2.99, "asymmetry": 0.04}, "H1": {"Vzz_1e21_V_per_m2": 2.87, "asymmetry": 0.07, "isotope": "2H", "quadrupole_coupling_size_MHz": 0.198, "highest_NQR_line_MHz": 0.152}, "H2": {"Vzz_1e21_V_per_m2": 2.89, "asymmetry": 0.06, "isotope": "2H", "quadrupole_coupling_size_MHz": 0.2, "highest_NQR_line_MHz": 0.153}, "H3": {"Vzz_1e21_V_per_m2": 2.68, "asymmetry": 0.07, "isotope": "2H", "quadrupole_coupling_size_MHz": 0.185, "highest_NQR_line_MHz": 0.142}, "H4": {"Vzz_1e21_V_per_m2": 2.88, "asymmetry": 0.08, "isotope": "2H", "quadrupole_coupling_size_MHz": 0.199, "highest_NQR_line_MHz": 0.153}, "H5": {"Vzz_1e21_V_per_m2": 2.9, "asymmetry": 0.07, "isotope": "2H", "quadrupole_coupling_size_MHz": 0.201, "highest_NQR_line_MHz": 0.154}, "H6": {"Vzz_1e21_V_per_m2": 2.55, "asymmetry": 0.07, "isotope": "2H", "quadrupole_coupling_size_MHz": 0.176, "highest_NQR_line_MHz": 0.135}, "H7": {"Vzz_1e21_V_per_m2": 2.81, "asymmetry": 0.05, "isotope": "2H", "quadrupole_coupling_size_MHz": 0.194, "highest_NQR_line_MHz": 0.148}, "H8": {"Vzz_1e21_V_per_m2": 2.93, "asymmetry": 0.06, "isotope": "2H", "quadrupole_coupling_size_MHz": 0.202, "highest_NQR_line_MHz": 0.155}, "H9": {"Vzz_1e21_V_per_m2": 2.86, "asymmetry": 0.08, "isotope": "2H", "quadrupole_coupling_size_MHz": 0.197, "highest_NQR_line_MHz": 0.152}, "N1": {"Vzz_1e21_V_per_m2": -7.09, "asymmetry": 0.12, "isotope": "14N", "quadrupole_coupling_size_MHz": 3.5, "highest_NQR_line_MHz": 2.73}, "N2": {"Vzz_1e21_V_per_m2": -7.11, "asymmetry": 0.39, "isotope": "14N", "quadrupole_coupling_size_MHz": 3.52, "highest_NQR_line_MHz": 2.98}, "Cl1": {"Vzz_1e21_V_per_m2": 34.8, "asymmetry": 0.1, "Vzz_axis": "towards a neighbouring C", "isotope": "35Cl", "quadrupole_coupling_size_MHz": 68.8, "highest_NQR_line_MHz": 34.5}, "Cl2": {"Vzz_1e21_V_per_m2": 36.2, "asymmetry": 0.13, "Vzz_axis": "towards a neighbouring C", "isotope": "35Cl", "quadrupole_coupling_size_MHz": 71.6, "highest_NQR_line_MHz": 35.9}, "Cl3": {"Vzz_1e21_V_per_m2": 34.8, "asymmetry": 0.13, "Vzz_axis": "towards a neighbouring C", "isotope": "35Cl", "quadrupole_coupling_size_MHz": 68.8, "highest_NQR_line_MHz": 34.5}}}, "ground_state": {"method": "r²SCAN+rVV10", "program": "dft", "energy_above_hull_meV_per_atom": 308, "magnetic_order": "none"}, "notes_on_the_results": {"notes": ["By Löwdin's projections, Cl1's p orbital along the axis of Vzz holds 1.28 electrons, and the two across it 1.94 each on average; Cl2's p orbital along the axis of Vzz holds 1.25 electrons, and the two across it 1.92 each on average; Cl3's p orbital along the axis of Vzz holds 1.28 electrons, and the two across it 1.94 each on average. These counts move charge from anions to cations, so they compare only between sites with like neighbours, and to about 0.03 electron. In our tests such counts followed large changes of a gradient, but not always those of about 10%.", "Where the asymmetry is near 1, Vzz's sign and axis say little.", "The remaining notes are on the crystal's structure and ground state.", "Its volume ends 6% smaller than in the measured structure from which it began. The calculation leaves out thermal and zero-point expansion."]}, "run_times": {"this_property": ["r²SCAN+rVV10 single point with electric field gradients (56 atoms, 72 k-points): 17 s on 16 vCPUs (AMD EPYC).", "r²SCAN+rVV10 single point (56 atoms, 72 k-points): 37 s on 16 vCPUs (AMD EPYC).", "Together these used 14 vCPU-minutes."]}}